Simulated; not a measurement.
{"formula": "AgMnCl5", "space_group": "Cc", "property": "orbital make-up of the electronic states", "method": {"name": "r²SCAN+U+rVV10 (U = 1.7 eV on Mn), with Löwdin's projections of the states", "program": "our DFT code", "known_error": "In our tests on eleven compounds of Cr to Ni, VASP's U, which acts on other orbitals than our DFT code's, gave the d states 1 to 9 points more of the valence edge, in one made the lowest empty state another band's, and moved the d states' centre up by up to 0.4 eV and the anion's p down by up to 0.6 in the five where those were compared, while another choice of orbitals often changes a share by 10 to 60% of itself."}, "notes": ["Our DFT code projects the states on free atoms' orbitals, made orthogonal by Löwdin's method, and our own script averages over energy, so counts and shares are approximate.", "A shell's centre is the mean energy of the middle 80% of its filled states, over all its element's atoms, and its marks are the means around their 10% and 90% points. Its count includes its share of the bonds, so a formally empty shell has one too.", "Energies are from the valence-band top, and states are counted down to −12 eV, or −17 for Cl 3p. A shell may have gaps between its marks, so its centre is a mean and needn't be a level. Weight in a distant band can pull a mark far out, and the centre too.", "The U lowers the filled states of the shell that it acts on and raises the empty ones, so these figures depend on its size.", "The shares of the highest filled and the lowest empty state are means over any states that are degenerate with them. Those within 0.3 eV can differ, since a flatter band nearby can outweigh that state.", "The rest of the states lies in shells that aren't named, such as most elements' outer s, or in no orbital, as between the atoms. Most metals' empty p shells aren't projected on, so their neighbours' counts and shares take in part of that weight.", "The remaining notes are on the crystal's structure and ground state.", "r²SCAN+U+rVV10 can choose the wrong magnetic order, or give one to a crystal that really has none."], "caution": "The crystal's structure or ground state is in some doubt; see the notes after the results.", "structure": {"cell": {"a": 9.43, "b": 7.898, "c": 9.382, "beta": 110.25}, "sites": [["Ag", "4a", 0, 0.0393, 0], ["Mn", "4a", 0.2267, 0.2484, 0.7617], ["Cl", "4a", 0.088, 0.3094, 0.9148], ["Cl", "4a", 0.1793, 0.0392, 0.2657], ["Cl", "4a", 0.2819, 0.4663, 0.263], ["Cl", "4a", 0.368, 0.1915, 0.6192], ["Cl", "4a", 0.4755, 0.2319, 0.0233]], "relaxed_in": "r²SCAN+U+rVV10 (U = 1.7 eV on Mn)", "starting_structure": "a calculated one from the Alexandria database"}, "values": {"filled_shells": {"Ag 4d": {"electrons_per_atom": 9.5, "centre_eV": -3.14, "lower_mark_eV": -4.7, "upper_mark_eV": -1.2}, "Mn 3d": {"electrons_per_atom": 5.1, "centre_eV": -3.8, "lower_mark_eV": -4.9, "upper_mark_eV": -1.5}, "Cl 3p": {"electrons_per_atom": 5.4, "centre_eV": -2.27, "lower_mark_eV": -4.5, "upper_mark_eV": -0.6}}, "shares_within_0.3_eV_of_the_valence_band_top_percent": {"Cl 3p": 73, "Ag 4d": 24, "Mn 3d": 1, "the rest": 1}, "shares_within_0.3_eV_of_the_conduction_band_bottom_percent": {"Cl 3p": 63, "Ag 4d": 32, "Mn 3d": 3, "the rest": 2}, "shares_of_the_highest_filled_state_percent": {"Cl 3p": 74, "Ag 4d": 24, "Mn 3d": 1, "the rest": 1}, "shares_of_the_lowest_empty_state_percent": {"Cl 3p": 62, "Ag 4d": 32, "Mn 3d": 5, "the rest": 2}}, "ground_state": {"method": "r²SCAN+U+rVV10", "program": "our DFT code", "energy_above_hull_meV_per_atom": 37, "magnetic_order": "antiferromagnetic"}, "notes_on_the_results": {"notes": ["The remaining notes are on the crystal's structure and ground state.", "The crystal's relaxation moved far from the starting structure.", "The crystal's relaxation began in space group C2/c with 14 atoms in the primitive cell, and didn't keep that symmetry.", "The electrons with a U may settle in several states, and this is the lowest that a search found in this cell.", "The crystal has moments on Ag, which has no U, and in our tests on such compounds the gap in r²SCAN+U+rVV10 was typically a third of HSE06's."]}, "run_times": {"this_property": ["Our DFT code, r²SCAN+U+rVV10 single point with density of states (14 atoms, 100 k-points, 700-point k-mesh for the density of states, spin-polarised): 4.3 min on 16 vCPUs (AMD EPYC)."]}}